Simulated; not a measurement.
{"formula": "Sr2Ga7Sn", "space_group": "P-4m2", "property": "plasma frequency and Fermi velocity", "method": {"name": "r²SCAN", "program": "The DFT code and BoltzTraP2 26.3.1", "known_error": "In our tests on 28 metals, its plasma frequencies missed the measured ones by 13% in the median and were mostly too high, most of all in the magnets Fe and FeSn, at 1.7 and 2.6 times the measured."}, "notes": ["BoltzTraP2 interpolated the bands from 1470 irreducible k-points. The sums over the Fermi surface are at 300 K, without spin–orbit coupling. The plasma frequency is Drude's, unscreened. All electrons are taken to have one mean free path λ, which isn't calculated. Correlations that make electrons heavier are left out.", "The remaining notes are on the crystal's structure and ground state.", "r²SCAN puts grey tin, the reference for Sn, about 0.1 eV per atom too far below white tin, the metal (against the real difference in Mehl et al., arXiv:2010.07168). So a metal's formation energy can be about 0.1 eV too high for each Sn atom, as our fit to measured intermetallics also finds, with a wide scatter. That changes its energy above the hull only where elemental Sn is a competing phase."], "structure": {"cell": {"a": 4.577, "c": 10.643}, "sites": [["Sr", "2g", 0, 0.5, 0.2388], ["Ga", "1a", 0, 0, 0], ["Ga", "1b", 0.5, 0.5, 0], ["Ga", "1c", 0.5, 0.5, 0.5], ["Ga", "2g", 0, 0.5, 0.6412], ["Ga", "2g", 0, 0.5, 0.8759], ["Sn", "1d", 0, 0, 0.5]], "relaxed_in": "r²SCAN", "starting_structure": "a calculated one from the Alexandria database"}, "values": {"plasma_frequency_eV": 5.58, "rms_fermi_velocity_1e5_m_per_s": 10.9, "resistivity_times_mean_free_path_1e-16_ohm_m2": 18.4, "lowest_plasma_frequency_eV": 2.44, "highest_plasma_frequency_eV": 6.61, "resistivity_times_mean_free_path_along_best_axis_1e-16_ohm_m2": 13.5, "resistivity_times_mean_free_path_along_worst_axis_1e-16_ohm_m2": 68.6}, "ground_state": {"method": "r²SCAN", "program": "dft", "energy_above_hull_meV_per_atom": 39, "magnetic_order": "none"}, "notes_on_the_results": {"notes": ["The plasma frequency is 6.61 eV in the ab plane and 2.44 along c, with a root mean square of 5.58. On their own k-mesh, these sums have 0.22 states per eV and atom at the Fermi level.", "The resistivity times λ is 13.5 × 10⁻¹⁶ Ω m² in the ab plane and 68.6 along c, with a harmonic mean of 18.4."]}, "run_times": {"this_property": ["r²SCAN single point with band energies (10 atoms, 196 k-points, bands at 40 k-points): 22 s on 4 vCPUs (AMD EPYC).", "r²SCAN single point with band energies, 8 runs (10 atoms, 196 k-points): from 15 s (bands at 105 k-points) to 62 s (bands at 1,470 k-points) on 16 vCPUs (AMD EPYC), summing to 3.6 min.", "BoltzTraP2, band interpolation and Boltzmann transport, 5 runs (10 atoms, 7 bands): from 6 s (40 irreducible k-points) to 24 s (1,470 irreducible k-points) on 4 vCPUs (AMD EPYC), summing to 65 s.", "Together these used 64 vCPU-minutes."]}}